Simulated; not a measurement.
{"formula": "KSn2Br5", "space_group": "I4/mcm", "property": "surface energy and band edges", "of": {"face": "(0 0 1)", "termination": "half a plane of K, with 2 Br at 1.59 Å beneath it as cut"}, "method": {"name": "r²SCAN+rVV10 on a slab, with HSE06 for the band edges that are marked so", "program": "dft", "known_error": "In our tests on ten faces, ionisation energies were on average 0.4 eV off in HSE06 and 0.8 in r²SCAN, and up to 1.1 and 1.7 too low (MgO), and seven faces' affinities 0.3 and 0.4 eV off on average, and up to 0.9 and 1.2; the surface energy is untested."}, "notes": ["The cut leaves half of one plane on each side, and a face that ends in a whole plane can have very different values.", "The cut breaks 14.6 K–Br (3.49 to 3.59 Å) bonds per nm², for the two new faces together.", "The slab is bare and stoichiometric. A learned potential (PET-OMat) chose its cut and starting positions, from which r²SCAN+rVV10 relaxed it, with its middle held. A reconstruction may have been missed.", "The values leave out spin–orbit coupling.", "The remaining notes are on the crystal's structure and ground state.", "The gap of a halide in r²SCAN+rVV10 is typically 25 to 35% too narrow, by our tests."], "values": {"surface_energy_J_per_m2": 0.23, "ionisation_energy_eV": 5.27, "electron_affinity_eV": 2.77, "ionisation_energy_hse06_eV": 5.58, "electron_affinity_hse06_eV": 2.61, "gap_at_face_eV": 2.5, "tensile_surface_stress_averaged_over_directions_N_per_m": -0.1, "outer_atoms_move_out_from_slab_middle_A": {"K": -0.46}}, "structure": {"cell": {"a": 8.284, "c": 14.345}, "sites": [["K", "4a", 0, 0, 0.25], ["Sn", "8h", 0.1746, 0.6746, 0], ["Br", "4c", 0, 0, 0], ["Br", "16l", 0.162, 0.662, 0.3609]], "relaxed_in": "r²SCAN+rVV10", "starting_structure": "a calculated one from the Materials Project", "slab": {"atoms": 48, "thickness_A": 21.5, "surface_cell": {"a": 8.28, "b": 8.28, "gamma": 90.0}}}, "ground_state": {"method": "r²SCAN+rVV10", "program": "dft", "energy_above_hull_meV_per_atom": 0, "magnetic_order": "none"}, "notes_on_the_results": {"notes": ["Another cut of this face gives 0.29 J/m²."]}, "run_times": {"this_property": ["The learned potential PET-OMat, first guess at the structure, which DFT may not use (16 atoms): 9 s on 4 vCPUs (Intel Xeon).", "The learned potential PET-OMat, screening and relaxations of candidate slabs, 3 runs (at most 128 atoms): from 80 s (1 face) to 8.7 min (13 faces) on 16 vCPUs (Intel Xeon), summing to 11 min.", "r²SCAN+rVV10 relaxation in a fixed cell, 7 runs (cell with vacuum): from 23 s (48 atoms, 4 k-points, 4 steps) to 98 s (96 atoms, 2 k-points, 7 steps) on 16 vCPUs (Intel Xeon), summing to 6.6 min.", "r²SCAN+rVV10 single point, 11 runs: from 18 s (48 atoms, 9 k-points, cell with vacuum) to 80 s (96 atoms, 6 k-points, cell with vacuum) on 16 vCPUs (Intel Xeon), summing to 6.9 min.", "r²SCAN+rVV10 single point, 4 runs: from 13 s (16 atoms, 36 k-points) to 43 s (32 atoms, 4 k-points, cell with vacuum) on 4 vCPUs (Intel Xeon), summing to 1.9 min.", "r²SCAN+rVV10 single point with band energies, 4 runs (cell with vacuum): from 47 s (48 atoms, 9 k-points, bands at 11 k-points) to 4.0 min (96 atoms, 6 k-points, bands at 14 k-points) on 16 vCPUs (Intel Xeon), summing to 8.1 min.", "r²SCAN+rVV10 single point with band energies, 2 runs (16 atoms, bands at 1 k-point): 11 s (16 k-points) and 12 s (3×3×3 k-mesh) on 4 vCPUs (Intel Xeon).", "HSE06 single point with band energies (16 atoms, 3×3×3 k-mesh, bands at 2 k-points): 40 s on 16 vCPUs (Intel Xeon).", "HSE06 single point, 4 runs (cell with vacuum): from 63 s (32 atoms, 4 k-points) to 3.0 min (64 atoms, 2 k-points) on 16 vCPUs (Intel Xeon), summing to 7.8 min.", "r²SCAN+rVV10 relaxation in a fixed cell (64 atoms, 4 k-points, cell with vacuum, 7 steps): 5 s on one H100 GPU.", "Together these used 11 vCPU-hours and 5 s of an H100.", "These runs were for 4 cuts of its faces together."]}}